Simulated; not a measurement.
{"subject": "Diffusion of one Co adatom at an A step (with a square microfacet) of Mg(0001)", "series": ["Adatoms at an A step (with a square microfacet) of Mg(0001), in which the adatom changes", "Co adatoms at an A step (with a square microfacet) of metals' close-packed faces, in which the substrate's metal changes"], "substrate": "The cell has Mg₁₀₈ and one adatom, in 9.53 × 22.60 Å at 90°, and is 26.3 Å high. It was cut from the hcp crystal (a = 3.177 Å in r²SCAN+rVV10, and r²SCAN+rVV10's c/a of 1.618), with close-packed rows along x, and its lowest 54 atoms are held. The slab is the vicinal (1 0 -1 8) face, whose straight steps have no kinks and lie only four or five rows apart. The clean slab was relaxed in each semilocal method, also from one random shake, which found nothing lower by over 0.02 eV. No other reconstruction was tried, whatever the real face does.", "method": {"r²SCAN+rVV10": "Plane-wave PAW in the DFT code, with a cutoff of 510 eV (the middle of a smooth one), 4 × 2 k-points shifted off Γ, Gaussian smearing of 0.15 eV extrapolated to zero, and a dipole correction. Spin is collinear, with a free moment. Each site and saddle is converged to 0.03 eV/Å on DFT's own forces, and each saddle's DFT curvature along its path is negative or nearly zero, unless a doubt says otherwise. Forces had an SCF tolerance of 1e-6 eV an atom, which is looser than the default. Each energy had the default, and the program's search for lower electronic states.", "PBEsol": "Converged in the same way at its own lattice constant (-0.0%), with a cutoff of 420 eV. r²SCAN+rVV10's points didn't give its barriers, so it had a search of its own, from those paths.", "RPBE": "Converged in the same way at its own lattice constant (+1.7%), with a cutoff of 420 eV. Its points began at r²SCAN+rVV10's, and it had no search of its own for other sites or paths.", "search": "The learned potential PET-OMat-S v1.0.0, corrected to this case's 42 r²SCAN+rVV10 points, proposed the structures. From 22 unlike places it found 5 sites and traced 3 paths between sites, and 2 exchanges with one surface atom, of which DFT followed the lowest if it came within about 0.6 eV of the hops. Every energy here is DFT's, but which sites a saddle joins, and the stability of each point in other directions, rest on that corrected potential.", "left_out": "The energies have no zero-point or thermal part, and no spin–orbit coupling. The cell is neutral, and the surface has no defects but those named."}, "known_errors": ["Against 5 measured barriers along steps, r²SCAN+rVV10's median error is 35% (0.27 eV), and against 10 measured Ehrlich–Schwoebel barriers it is 0.15 eV (120% of their mean size), with 0.68 eV the worst. PBEsol's are 39% and 136%, and RPBE's 30% and 98%. Always guessing the median measured value would err by 18% and 0.05 eV (44%), so both miss our marks. It was noticed afterwards that one measured descent probably counts from a trap at the step's brink. Counted so, r²SCAN+rVV10's median error falls to 0.10 eV (85%), which still misses. Real steps have kinks, at which descent can be easier. On flat faces, mostly of metals, r²SCAN+rVV10's barriers have a median error of 26% against 87 measurements, which misses our mark of 20%.", "Against 26 measured adsorption energies of metal atoms, nearly all on metals, r²SCAN+rVV10's median error is 26% (0.53 eV; always guessing the measured median gives 15%), and it binds too strongly in 21. That misses our mark of 10%.", "A harder search from other starts, begun on another potential, was made for 7 random cases of this sort (1 slower one had not ended, and may do worse). It changed none of 27 barriers by over 0.03 eV, and 1 more had a value in only one of the searches. Rearranged structures are only met by chance, and it met one over 0.1 eV below the usual search's lowest in none of those cases.", "In 4 random cases at steps, one more layer with a finer k-mesh and more vacuum changed barriers by a mean of 0.02 eV (4% of their mean size) and at most 0.05 eV, and adsorption energies by a mean of 0.01 eV (1% or less of their mean size) and at most 0.01 eV. It changed one case's Ehrlich–Schwoebel barriers by more, from +0.09 to -0.06 eV by a hop, and from -0.07 to -0.16 by exchange. Wider terraces weren't tried. "], "meanings": "An adsorption energy is from the clean slab and the free atom, and is negative where the atom binds. The terrace's hop runs along the step, between the first and second rows behind the edge's own. A barrier for descending counts from the lowest site at the brink, or from the terrace's if the brink has none. An Ehrlich–Schwoebel barrier is the descent's saddle less that of the terrace's hop. In an exchange the adatom takes the place of an atom of the edge, and pushes it out to the step's foot. Exchange on the terrace and along the foot isn't covered, though on some (100) faces it is the terrace's easier move. Here the descents count from the brink in r²SCAN+rVV10 and RPBE, but from the terrace in PBEsol, so those barriers aren't like for like.", "doubts": ["Some of these results are doubtful; see the notes after them."], "energies_eV": {"barrier for hopping on the terrace": {"r²SCAN+rVV10": 0.085, "RPBE": 0.072}, "barrier for hopping along the step's foot": {"r²SCAN+rVV10": 0.561, "PBEsol": 0.718, "RPBE": 0.544}, "barrier for descending by a hop": {"r²SCAN+rVV10": 0.485, "PBEsol": 0.608, "RPBE": 0.417}, "Ehrlich–Schwoebel barrier, by a hop": {"r²SCAN+rVV10": 0.304, "RPBE": 0.236}, "barrier for descending by exchange": {"r²SCAN+rVV10": 0.006, "PBEsol": 0.069, "RPBE": 0.016}, "Ehrlich–Schwoebel barrier, by exchange": {"r²SCAN+rVV10": -0.175, "RPBE": -0.165}, "energy at the step's foot, from the terrace": {"r²SCAN+rVV10": -0.887, "PBEsol": -1.068, "RPBE": -0.824}, "adsorption energy at the step's foot": {"r²SCAN+rVV10": -3.352, "PBEsol": -3.968, "RPBE": -2.903}}, "not_found": ["The barrier for hopping on the terrace isn't given in PBEsol, as PBEsol's lowest route has its top at the brink, between the edge's row and the first one behind it. That route's top lies 0.07 eV above the site.", "Nor is any Ehrlich–Schwoebel barrier given in PBEsol, as those count from the terrace's saddle."], "agreement_between_methods": ["The barrier for hopping along the step's foot spans 0.174 eV among these 3 methods, or 29% of their mean size.", "The adsorption energy at the step's foot spans 1.065 eV among these 3 methods, or 31% of their mean size.", "Of descent by a hop and descent by exchange, descent by exchange is lower in r²SCAN+rVV10, PBEsol and RPBE.", "They agree on the sign of each energy that more than one of them gives."], "rates_per_second": {"about": "At 25, 100, 250 and 400 °C, for crossing one copy of that saddle from the site that its barrier counts from, by transition-state theory with no tunnelling or recrossing. Every method takes r²SCAN+rVV10's prefactors, which treat the adatom alone, on a held slab, as a quantum harmonic oscillator. The prefactors haven't been checked against measurements, and an error of 0.1 eV in a barrier changes a rate 49-fold at 25 °C and 5.6-fold at 400 °C.", "hopping on the terrace": {"prefactor": "1.7e12, 1.7e12, 1.7e12, 1.7e12 (from vibrations of 1.6, 3.5 and 4.3 THz at the site, and 3.3 and 4.1 THz across the saddle)", "note": "The barrier is under 3 kT from 25 °C in RPBE, and from 100 °C in r²SCAN+rVV10. The motion is then no longer by separate hops, and the rate is only a scale.", "r²SCAN+rVV10": "6.3e10, 1.2e11, 2.6e11, 4.0e11", "RPBE": "1.0e11, 1.8e11, 3.5e11, 5.0e11", "fastest_over_slowest": "1.7, 1.5, 1.3, 1.3"}, "hopping along the step's foot": {"prefactor": "3.9e12, 3.9e12, 3.8e12, 3.8e12 (from vibrations of 3.0, 3.8 and 4.0 THz at the site, and 2.7 and 4.3 THz across the saddle)", "r²SCAN+rVV10": "1.3e3, 1.0e5, 1.5e7, 2.4e8", "PBEsol": "2.8e0, 7.8e2, 4.7e5, 1.6e7", "RPBE": "2.5e3, 1.7e5, 2.2e7, 3.2e8", "fastest_over_slowest": "8.7e2, 2.2e2, 47, 20"}, "descending by a hop": {"prefactor": "3.2e12, 3.1e12, 3.1e12, 3.1e12 (from vibrations of 2.4, 3.8 and 4.0 THz at the site, and 3.0 and 3.9 THz across the saddle)", "r²SCAN+rVV10": "2.0e4, 8.8e5, 6.7e7, 7.3e8", "PBEsol": "1.7e2, 1.9e4, 4.3e6, 8.8e7", "RPBE": "2.8e5, 7.3e6, 3.0e8, 2.4e9", "fastest_over_slowest": "1.7e3, 3.8e2, 69, 27"}, "descending by exchange": {"prefactor": "1.7e12, 1.7e12, 1.7e12, 1.7e12 (assumed to be that for hopping on the terrace, so these rates may be tenfold off or more)", "note": "The barrier is under 3 kT from 25 °C in r²SCAN+rVV10, PBEsol and RPBE. The motion is then no longer by separate hops, and the rate is only a scale.", "r²SCAN+rVV10": "1.4e12, 1.4e12, 1.5e12, 1.6e12", "PBEsol": "1.2e11, 2.0e11, 3.7e11, 5.2e11", "RPBE": "9.3e11, 1.0e12, 1.2e12, 1.3e12", "fastest_over_slowest": "12, 7.1, 4, 3"}}, "sites_and_saddles_in_r²SCAN+rVV10": {"terrace site": {"nearest_neighbours_A": "2 Mg at 2.53, 1 Mg at 2.80", "distance_beyond_the_edge's_row_A": -5.17, "height_over_the_edge's_row_A": 1.73, "most_displaced_atom_of_the_slab": "Mg, by 0.25 Å", "adatom's_Hirshfeld_moment_muB": 2.04, "cell's_moment_muB": 2.02, "change_in_the_work_function_eV": -0.04, "atoms_around_the_adatom_A": "Co 0.00 0.00 0.00; Mg 1.73 0.21 -1.84; Mg -1.73 0.21 -1.84; Mg 0.00 2.65 -0.89; Mg 0.00 -2.37 -2.03; Mg 3.18 2.79 -0.97; Mg -3.19 2.79 -0.97"}, "saddle on the terrace": {"energy_over_the_terrace_site_eV": 0.085, "nearest_neighbours_A": "1 Mg at 2.54, 1 Mg at 2.55, 1 Mg at 2.74", "distance_beyond_the_edge's_row_A": -3.77, "height_over_the_edge's_row_A": 1.75, "most_displaced_atom_of_the_slab": "Mg, by 0.25 Å", "adatom's_Hirshfeld_moment_muB": 2.05, "cell's_moment_muB": 2.01, "change_in_the_work_function_eV": -0.05, "adatom's_rough_share_of_the_motion_along_the_path": 0.73, "atoms_around_the_adatom_A": "Co 0.00 0.00 0.00; Mg -0.50 -1.25 -2.16; Mg 1.28 1.63 -1.48; Mg -1.97 1.43 -1.26; Mg 2.63 -1.12 -1.82; Mg -0.39 4.08 -0.80"}, "site at the brink": {"energy_over_the_terrace_site_eV": -0.096, "nearest_neighbours_A": "1 Mg at 2.53, 1 Mg at 2.55, 1 Mg at 2.79, 1 Mg at 2.88", "distance_beyond_the_edge's_row_A": -1.12, "height_over_the_edge's_row_A": 1.49, "most_displaced_atom_of_the_slab": "Mg, by 0.68 Å", "adatom's_Hirshfeld_moment_muB": 2.05, "cell's_moment_muB": 2.1, "change_in_the_work_function_eV": 0.0, "atoms_around_the_adatom_A": "Co 0.00 0.00 0.00; Mg 0.84 2.05 -1.21; Mg -1.08 -1.31 -1.90; Mg 2.04 -1.02 -1.60; Mg -2.37 1.30 -1.02; Mg -0.93 1.32 -3.78"}, "saddle of the descent by a hop": {"energy_over_the_terrace_site_eV": 0.389, "nearest_neighbours_A": "2 Mg at 2.59", "distance_beyond_the_edge's_row_A": 0.96, "height_over_the_edge's_row_A": 1.77, "most_displaced_atom_of_the_slab": "Mg, by 0.07 Å", "adatom's_Hirshfeld_moment_muB": 2.15, "cell's_moment_muB": 2.07, "change_in_the_work_function_eV": -0.03, "adatom's_rough_share_of_the_motion_along_the_path": 0.93, "atoms_around_the_adatom_A": "Co 0.00 0.00 0.00; Mg 1.64 -0.48 -1.94; Mg -1.64 -0.48 -1.94; Mg 0.00 -3.12 -2.45; Mg 0.00 -0.64 -4.58; Mg 1.58 2.04 -3.86; Mg -1.58 2.04 -3.86"}, "saddle of the descent by exchange": {"energy_over_the_terrace_site_eV": -0.09, "nearest_neighbours_A": "1 Mg at 2.53, 1 Mg at 2.57, 1 Mg at 2.74, 1 Mg at 2.85", "distance_beyond_the_edge's_row_A": -1.0, "height_over_the_edge's_row_A": 1.31, "most_displaced_atom_of_the_slab": "Mg, by 0.95 Å, with its neighbours 1 Co at 2.53, 1 Mg at 2.88, 2 Mg at 3.11 Å", "adatom's_Hirshfeld_moment_muB": 2.05, "cell's_moment_muB": 2.08, "change_in_the_work_function_eV": 0.02, "adatom's_rough_share_of_the_motion_along_the_path": 0.41, "atoms_around_the_adatom_A": "Co 0.00 0.00 0.00; Mg -0.81 2.16 -1.02; Mg 1.19 -1.50 -1.71; Mg -1.96 -1.20 -1.50; Mg 2.45 1.16 -0.86; Mg 1.01 1.16 -3.59; Mg -3.79 1.27 -0.93"}, "site at the step's foot": {"energy_over_the_terrace_site_eV": -0.887, "nearest_neighbours_A": "2 Mg at 2.60, 1 Mg at 2.71, 1 Mg at 2.72, 1 Mg at 2.96", "distance_beyond_the_edge's_row_A": 2.31, "height_over_the_edge's_row_A": -0.57, "most_displaced_atom_of_the_slab": "Mg, by 0.21 Å", "adatom's_Hirshfeld_moment_muB": 2.01, "cell's_moment_muB": 2.06, "change_in_the_work_function_eV": 0.06, "atoms_around_the_adatom_A": "Co 0.00 0.00 0.00; Mg 1.66 0.19 -1.99; Mg -1.66 0.19 -1.99; Mg 1.59 -2.20 0.12; Mg -1.59 -2.20 0.12; Mg 0.00 2.72 -1.15; Mg 0.00 -2.45 -2.57"}, "saddle along the step's foot": {"energy_over_the_terrace_site_eV": -0.326, "nearest_neighbours_A": "1 Mg at 2.52, 1 Mg at 2.83, 2 Mg at 2.86", "distance_beyond_the_edge's_row_A": 3.17, "height_over_the_edge's_row_A": -0.57, "most_displaced_atom_of_the_slab": "Mg, by 0.38 Å", "adatom's_Hirshfeld_moment_muB": 2.13, "cell's_moment_muB": 2.2, "change_in_the_work_function_eV": 0.03, "adatom's_rough_share_of_the_motion_along_the_path": 0.82, "atoms_around_the_adatom_A": "Co 0.00 0.00 0.00; Mg 0.00 -0.68 -2.42; Mg 0.00 -2.83 -0.15; Mg -1.55 1.95 -1.40; Mg 1.55 1.95 -1.40; Mg -3.15 -0.65 -2.02; Mg 3.15 -0.65 -2.02"}}, "clean_surface": {"work_function_eV": {"r²SCAN+rVV10": 3.79, "PBEsol": 3.72, "RPBE": 3.6}}, "free_atom": {"moment_muB": {"r²SCAN+rVV10": 3.0, "PBEsol": 3.0, "RPBE": 3.0}}, "notes_on_the_results": {"doubts": ["The search met a structure in which the atom has gone beneath the surface, or displaced or reacted with its atoms, and which is 0.88 eV lower in PBEsol. So any barriers are those of a metastable adatom, and the barrier to that structure, which wasn't calculated, may be lower."]}, "run_times": ["r²SCAN+rVV10 relaxation of a bulk metal in the DFT code (2 atoms): 15 s on 8 vCPUs (AMD EPYC).", "r²SCAN+rVV10 relaxation of a clean slab (108 atoms): 662 s on 16 vCPUs (Intel Xeon 6975P-C).", "search for sites and paths on the learned potential PET-OMat-S v1.0.0 (109 atoms): 461 s on 8 vCPUs (AMD EPYC).", "r²SCAN+rVV10 single points that steer the search in the DFT code, 12 runs (109 atoms): 17 to 44 s each on one H100.", "search for sites and paths on the learned potential PET-OMat-S v1.0.0, corrected to the DFT points so far, 8 runs (109 atoms): 147 to 664 s each on 8 vCPUs (AMD EPYC, Intel Xeon).", "r²SCAN+rVV10 points that settle a minimum, and its search for lower states, in the DFT code, 4 runs (109 atoms): 44 to 99 s each on one H100.", "r²SCAN+rVV10 points that settle a saddle, and its search for lower states, in the DFT code, 4 runs (109 atoms): 77 to 121 s each on one H100.", "r²SCAN+rVV10 single point of a clean slab, with the search for lower states, in the DFT code (108 atoms): 30 s on one H100.", "r²SCAN+rVV10 states of a free atom in the DFT code (1 atoms): 152 s on 8 vCPUs (AMD EPYC).", "r²SCAN+rVV10 single points for the adatom's vibrations in the DFT code, 6 runs (109 atoms): 62 to 96 s each on one H100.", "PBEsol relaxation of a bulk metal in the DFT code (2 atoms): 7 s on 8 vCPUs (AMD EPYC).", "PBEsol relaxation of a clean slab, 2 runs (108 atoms): 31 to 399 s each on 16 vCPUs (AMD EPYC, AMD EPYC 9755).", "PBEsol single point of a clean slab, with the search for lower states, in the DFT code (108 atoms): 446 s on 16 vCPUs (Intel Xeon 6975P-C).", "PBEsol states of a free atom in the DFT code (1 atoms): 26 s on 8 vCPUs (AMD EPYC).", "PBEsol points that settle a minimum, and its search for lower states, in the DFT code, 4 runs (109 atoms): 27 to 94 s each on one H100.", "PBEsol points that settle a saddle, and its search for lower states, in the DFT code, 6 runs (109 atoms): 32 to 69 s each on one H100.", "PBEsol single points that steer the search in the DFT code, 4 runs (109 atoms): 15 to 21 s each on one H100.", "RPBE relaxation of a bulk metal in the DFT code (2 atoms): 7 s on 8 vCPUs (AMD EPYC).", "RPBE relaxation of a clean slab, 2 runs (108 atoms): 67 to 487 s each on 16 vCPUs (Intel Xeon).", "RPBE single point of a clean slab, with the search for lower states, in the DFT code (108 atoms): 505 s on 16 vCPUs (AMD EPYC 9755).", "RPBE states of a free atom in the DFT code (1 atoms): 30 s on 8 vCPUs (AMD EPYC).", "RPBE points that settle a minimum, and its search for lower states, in the DFT code, 3 runs (109 atoms): 39 to 51 s each on one H100.", "RPBE points that settle a saddle, and its search for lower states, in the DFT code, 4 runs (109 atoms): 45 to 81 s each on one H100."]}